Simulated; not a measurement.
{"formula": "FeTiNbO6", "space_group": "P4_2nm", "property": "band gap and magnetic moments under pressure", "method": {"name": "r²SCAN+U (U = 2.5 eV on Fe and 1.4 eV on Ti), from cells of slightly less and more volume with the shape and atoms relaxed, at 0 K", "program": "dft", "known_error": "In our tests of r²SCAN on nine mostly stiff crystals without moments, the gap's dE/d ln V was on average 1.0 eV from the measured one and its dE/dP 7 meV per GPa, though a soft crystal's error per GPa can be many times that, and those tests say nothing of a magnet's slopes."}, "notes": ["The remaining notes are on the crystal's structure and ground state.", "In our tests on oxides, the gap in r²SCAN with a U missed measured ones by 0.5 eV on average, and was about as often too wide as too narrow.", "r²SCAN+U can choose the wrong magnetic order, or give one to a crystal that really has none."], "caution": "Some of these results are doubtful; see the notes after them.", "structure": {"cell": {"a": 4.657, "c": 9.05}, "sites": [["Fe", "2a", 0, 0, 0], ["Ti", "2a", 0, 0, 0.3319], ["Nb", "2a", 0, 0, 0.6661], ["O", "4c", 0.1928, 0.1928, 0.4973], ["O", "4c", 0.1966, 0.1966, 0.1695], ["O", "4c", 0.2003, 0.2003, 0.8284]], "relaxed_in": "r²SCAN+U (U = 2.5 eV on Fe and 1.4 eV on Ti)", "starting_structure": "a calculated one from the Materials Project"}, "values": {"gap_slope_with_pressure_meV_per_GPa": null, "gap_slope_with_log_volume_eV": null, "least_direct_gap_slope_with_log_volume_eV": null, "log_moment_slope_with_log_volume": null, "hydrostatic_bulk_modulus_GPa": null}, "ground_state": {"method": "r²SCAN+U", "program": "dft", "energy_above_hull_meV_per_atom": 23, "band_gap_eV": 2.34, "magnetic_order": "antiferromagnetic"}, "notes_on_the_results": {"notes": ["The atoms move on by up to 0.13 Å once they are relaxed more tightly, even with no strain, so the numbers that follow may be far off, and don't count as results. With 2% less and more volume (steps of 0.02 in ln V), and the shape and atoms relaxed, in the same magnetic order, the pressure changes by +4.20 and −3.58 GPa, which is a bulk modulus of 194 GPa. Each 1% of volume changes a by 0.41% and c by 0.19%. The r²SCAN+U gap changes by +39 meV when squeezed and by −27 meV when stretched. Those make no single slope, as the bottom of the conduction bands moves to another k-point when squeezed. The squeezed side alone gives a dE/d ln V of −1.95 eV and the stretched side −1.36, and neither counts as a result. The least direct gap changes by +23 meV when squeezed and by −15 meV when stretched, so its dE/d ln V is −0.95 eV and its dE/dP is 4.9 meV per GPa. The integral of the spin density's size, which is 0.55 μB per atom, changes by −0.24% when squeezed and by +0.23% when stretched, so d ln m/d ln V is 0.12.", "Its elastic constants didn't settle whether the structure is mechanically stable, and these results are for it with its symmetry kept."]}, "run_times": {"this_property": ["r²SCAN+U relaxation in a fixed cell, 7 runs (36 atoms, 108 k-points, spin-polarised): from 95 s (4 steps) to 3.6 min (10 steps) on 16 vCPUs (AMD EPYC), summing to 20 min.", "r²SCAN+U single point with band energies, 3 runs (36 atoms, 108 k-points, spin-polarised): from 66 s (bands at 47 k-points) to 1.9 min (bands at 69 k-points) on 16 vCPUs (AMD EPYC), summing to 4.3 min.", "Together these used 6.4 vCPU-hours."]}}